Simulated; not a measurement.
{"formula": "Yb2Ru2O7", "space_group": "Fd-3m", "property": "Mössbauer parameters", "of": {"nucleus": "99Ru"}, "method": {"name": "r²SCAN", "program": "dft", "known_error": "These runs use the DFT code's usual PAW data, as the ground state did."}, "notes": ["The parameters are for atoms at rest. Velocities are for the γ ray of 89.4 keV. The coupling is eQVzz, for the excited level's tabulated quadrupole moment Q of +231 mb (Stone, IAEA, INDC(NDS)-0833, 2021).", "The hyperfine field rests on the calculated magnetic order, leaves out its orbital and dipolar parts, which can be as large, and isn't given as a value. In our tests on two oxides, with parallel spins, it was 0.9 and 2.9 times the measured one.", "The isomer shift is against Ru metal, from the density at the nucleus by a straight line that is fitted to the measured shifts of 11 sites. Four of those are complex ions, which we calculated in salts of our own choice. We haven't compared this nucleus's calculated couplings with measured ones.", "Spin–orbit coupling is left out, which can move the gradients at and beside Yb. In our tests it moved some heavy elements' by next to nothing, and Bi's in Bi₂Se₃ by over half.", "The gradients are those of the magnetic state, whose order, uneven filling of the orbitals or slight distortion can give a site a gradient or an asymmetry that the structure's symmetry forbids.", "The gradient at Ru depends on how its open d shell is filled, which spin–orbit coupling, left out here, can change. In our tests on four salts of Fe with nearly degenerate d orbitals, the splittings were mostly 1.6 to 3 times too large.", "The remaining notes are on the crystal's structure and ground state.", "r²SCAN binds trivalent Yb too weakly, by about 0.6 eV for each Yb atom beyond its usual error, and divalent YbCl₂ by 0.4, in our tests against measurement. It also puts Yb's filled 4f levels too high, which narrows the gap of a compound of divalent Yb or closes it.", "The magnetic orders were compared without spin–orbit coupling, which is strong on Ru, and can change which is lowest.", "r²SCAN can give a metal moments that are too large, or that the real one lacks, and can choose the wrong order."], "caution": "The crystal's structure or ground state is in some doubt; see the notes after the results.", "values": {"sites": {"Ru": {"isomer_shift_mm_per_s": -0.21, "quadrupole_coupling_mm_per_s": -0.92, "Vzz_1e21_V_per_m2": -11.8, "asymmetry": 0.22, "Vzz_axis": "along ⟨111⟩", "contact_hyperfine_field_T": null}}}, "structure": {"origin_choice": 2, "cell": {"a": 10.084}, "sites": [["Yb", "16c", 0, 0, 0], ["Ru", "16d", 0.5, 0.5, 0.5], ["O", "8a", 0.125, 0.125, 0.125], ["O", "48f", 0.4139, 0.125, 0.125]], "relaxed_in": "r²SCAN", "starting_structure": "a calculated one from the Materials Project"}, "ground_state": {"method": "r²SCAN", "program": "dft", "energy_above_hull_meV_per_atom": 0, "magnetic_order": "antiferromagnetic", "kind_of_order_is_decided_in_this_method": false}, "notes_on_the_results": {"notes": ["At Ru the calculation gives a contact hyperfine field of size 39.3 T.", "The remaining notes are on the crystal's structure and ground state.", "The magnetic order is undecided, since the lowest states are too close to rank with confidence.", "The magnetic order is in doubt, since the runs that ranked the orders may have filled the orbitals differently.", "In its magnetic order, a distortion shifts atoms by up to 0.02 Å, which is averaged out in the structure that is given.", "With an open 4f shell on Yb, the crystal may really have a gap: in our tests r²SCAN left none in NaYbS₂, to which HSE06 gave 2.2 eV.", "We don't give the band gap with spin–orbit coupling, which is in doubt."]}, "run_times": {"this_property": ["r²SCAN single point with electric field gradients (22 atoms, 9×9×9 k-mesh, spin-polarised): 8.9 min on 4 vCPUs (Intel Xeon).", "r²SCAN single point with electric field gradients on a coarser k-mesh as a check (22 atoms, 7×7×7 k-mesh, spin-polarised): 4.6 min on 4 vCPUs (Intel Xeon).", "Together these used 54 vCPU-minutes."]}}